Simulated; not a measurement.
{"formula": "K5LiGe2O7", "space_group": "P2_1/c", "property": "effective masses", "method": {"name": "r²SCAN without spin–orbit coupling or phonons, as the bare bands' conductivity masses, averaged over each edge's carriers at 300 K", "program": "The DFT code and BoltzTraP2 26.3.1", "known_error": "We have no test on bands as narrow as its holes', whose masses depend strongly on the functional, and whose real carriers often hop as small polarons, while in our tests the electrons' masses of 12 semiconductors were 8% off HSE06's."}, "notes": ["A carrier's mass is the harmonic mean over directions.", "The distance to the next band is the least at one k-point, among the states within 0.1 eV of the edge.", "A density-of-states mass gives the effective density of states at 300 K, and can lie under the conductivity mass where a band isn't parabolic.", "Coordinates of k are in the reciprocal axes of the conventional cell.", "The remaining notes are on the crystal's structure and ground state.", "The gap in r²SCAN is typically 20 to 30% too narrow, by our tests."], "values": {"electron_mass_mₑ": 0.47, "electron_masses_by_direction_mₑ": {"at 27° from [101]": 0.48, "across that direction": 0.46}, "electron_density_of_states_mass_mₑ": 0.46, "effective_density_of_conduction_states_at_300_K_per_cm3": 8e+18, "conduction_bottom_at": "Γ", "distance_to_the_next_conduction_band_eV": 0.57, "hole_mass_mₑ": 20, "hole_masses_by_direction_mₑ": {"along c": 12, "along b": 27, "normal to the bc plane": 38}, "hole_density_of_states_mass_mₑ": 12, "effective_density_of_valence_states_at_300_K_per_cm3": 1.1e+21, "valence_top_at": "zone-boundary point k = (0.5, 0, 0)", "distance_to_the_next_valence_band_eV": 0.0}, "structure": {"cell": {"a": 6.235, "b": 15.818, "c": 10.569, "beta": 109.63}, "sites": [["K", "4e", 0.1989, 0.1649, 0.4118], ["K", "4e", 0.2411, 0.5571, 0.421], ["K", "4e", 0.2516, 0.5679, 0.0828], ["K", "4e", 0.2695, 0.1301, 0.7653], ["K", "4e", 0.2818, 0.1549, 0.1105], ["Li", "4e", 0.2042, 0.7207, 0.6043], ["Ge", "4e", 0.2351, 0.5541, 0.7446], ["Ge", "4e", 0.2709, 0.7342, 0.8881], ["O", "4e", 0.0246, 0.717, 0.9292], ["O", "4e", 0.0503, 0.6126, 0.6109], ["O", "4e", 0.0874, 0.008, 0.3247], ["O", "4e", 0.2352, 0.7022, 0.2484], ["O", "4e", 0.4001, 0.6332, 0.8686], ["O", "4e", 0.4362, 0.001, 0.1943], ["O", "4e", 0.4669, 0.7191, 0.5316]], "relaxed_in": "r²SCAN", "starting_structure": "a calculated one from the Materials Project"}, "ground_state": {"method": "r²SCAN", "program": "dft", "energy_above_hull_meV_per_atom": 0, "magnetic_order": "none"}, "run_times": {"this_property": ["r²SCAN single point with band energies, 6 runs (60 atoms, 12 k-points): from 21 s (bands at 23 k-points) to 3.3 min (bands at 320 k-points) on 16 vCPUs, summing to 12 min.", "BoltzTraP2, band interpolation and Boltzmann transport (60 atoms, 24 bands, 423 irreducible k-points): 13 s on 4 vCPUs (AMD EPYC).", "Together these used 3.2 vCPU-hours."]}}